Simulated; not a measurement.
{"formula": "C2H10Ga2Ge4N2O12", "space_group": "P-1", "property": "Bader charges", "method": {"name": "r²SCAN+rVV10, with Bader's analysis of the density", "program": "our DFT code", "known_error": "In our tests on over 100 crystals, our DFT code's and VASP's mean charges of an element differed by 0.01 e in the median, and by about 0.3 e at most, in perchlorates, where our DFT code's match a calculation with all the electrons."}, "notes": ["Sites are numbered by element in the order of the structure's list, and are given only where an element's atoms differ by 0.05 e or more.", "A Bader charge is not an oxidation state: in a salt it's usually smaller, and in an alloy it also counts how the atoms share the space.", "Our own script averages the atoms' charges, and gives any maximum of the density on a bond between two like atoms of a non-metal or metalloid to those atoms.", "The remaining notes are on the crystal's structure and ground state.", "The gap in r²SCAN+rVV10 is typically 20 to 30% too narrow, by our tests."], "structure": {"cell": {"a": 7.129, "b": 7.523, "c": 7.448, "alpha": 114.32, "beta": 99.63, "gamma": 108.61}, "sites": [["N", "2i", 0.122, 0.034, 0.261], ["H", "2i", 0.0212, 0.0855, 0.332], ["H", "2i", 0.0686, 0.8733, 0.2157], ["H", "2i", 0.1674, 0.2352, 0.1291], ["H", "2i", 0.2188, 0.0057, 0.0057], ["H", "2i", 0.2758, 0.1198, 0.3693], ["Ga", "2i", 0.418, 0.1861, 0.7612], ["Ge", "2i", 0.2149, 0.5302, 0.8151], ["Ge", "2i", 0.2515, 0.6795, 0.469], ["C", "2i", 0.1127, 0.0632, 0.0759], ["O", "2i", 0.0532, 0.5237, 0.2184], ["O", "2i", 0.2124, 0.9031, 0.6218], ["O", "2i", 0.2574, 0.3288, 0.846], ["O", "2i", 0.2433, 0.5102, 0.577], ["O", "2i", 0.3742, 0.7823, 0.0332], ["O", "2i", 0.4939, 0.76, 0.4368]], "relaxed_in": "r²SCAN+rVV10", "starting_structure": "a calculated one from the Materials Project"}, "values": {"mean_charges_e": {"N": -1.17, "H": 0.34, "Ga": 1.98, "Ge": 2.5, "C": 0.3, "O": -1.3}, "charges_of_unlike_sites_e": {"H1": 0.51, "H2": 0.47, "H3": 0.09, "H4": 0.1, "H5": 0.53}, "mean_basin_volumes_Å3": {"N": 12.1, "H": 3.6, "Ga": 8.7, "Ge": 7.9, "C": 7.9, "O": 16.5}}, "ground_state": {"method": "r²SCAN+rVV10", "program": "our DFT code", "energy_above_hull_meV_per_atom": 56, "magnetic_order": "none"}, "run_times": {"this_property": ["Our DFT code, r²SCAN+rVV10 single point with Bader charges (32 atoms, 150 k-points): 24 s on 16 vCPUs (AMD EPYC)."]}}